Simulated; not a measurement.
{"formula": "BaYRh4", "space_group": "F-43m", "property": "electric field gradients and quadrupole couplings", "method": {"name": "r²SCAN", "program": "dft", "known_error": "In our tests on 74 crystals, 83 quadrupole couplings of various elements lay typically 10% from the measured ones, and within 25% four times in five, though small ones can be far off."}, "notes": ["The gradients are for atoms at rest. Vzz is the tensor's principal value of largest size."], "values": {"sites": {"Ba": {"Vzz_1e21_V_per_m2": 0.0}, "Y": {"Vzz_1e21_V_per_m2": 0.0}, "Rh": {"Vzz_1e21_V_per_m2": -5.41, "asymmetry": 0.0, "Vzz_axis": "along ⟨111⟩"}}}, "structure": {"cell": {"a": 7.664}, "sites": [["Ba", "4a", 0, 0, 0], ["Y", "4c", 0.25, 0.25, 0.25], ["Rh", "16e", 0.6245, 0.6245, 0.6245]], "relaxed_in": "r²SCAN", "starting_structure": "a calculated one from the Alexandria database"}, "ground_state": {"method": "r²SCAN", "program": "dft", "energy_above_hull_meV_per_atom": 79, "magnetic_order": "none"}, "notes_on_the_results": {"notes": ["Among the atoms of Rh, Vzz lies along 4 different directions.", "By Löwdin's projections, Rh's d orbitals hold 8.33 electrons, and dxy + dx²−y² − (dxz + dyz)/2 − dz² is +0.24, with z along the axis of Vzz. These counts move charge from anions to cations, so they compare only between sites with like neighbours, and to about 0.03 electron. A positive imbalance makes Vzz more positive, but uneven p orbitals, which aren't counted, often outweigh it."]}, "run_times": {"this_property": ["r²SCAN single point with electric field gradients, 2 runs (6 atoms): 34 s (12×12×12 k-mesh) and 51 s (15×15×15 k-mesh) on 4 vCPUs (Intel Xeon).", "r²SCAN single point (6 atoms, 9×9×9 k-mesh): 21 s on 4 vCPUs (Intel Xeon).", "Together these used 7.1 vCPU-minutes."]}}